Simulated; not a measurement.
{"formula": "Rb2UPo3", "space_group": "C2/m", "property": "magnetic ordering temperature, exchange couplings and magnons", "method": {"name": "r²SCAN linear response, with a classical Monte Carlo", "program": "The DFT code and UppASD 6.0.2", "known_error": "Our tests had too few crystals with such spins to give its error."}, "notes": ["These values belong to the calculated collinear order, which may well not be the real one, and another order would have others.", "The spins are turned slightly, with all the electrons free to relax, and the energy is mapped on E = −Σ J e·e over pairs of unit vectors, so a positive J favours parallel spins.", "The response is on a k-mesh of 32 points, with 252 empty bands and a smearing of 0.05 eV.", "The Curie–Weiss temperature is much rougher than an ordering temperature, and can have the wrong sign where couplings compete.", "With the same couplings, quantum spins S would have mean-field and Curie–Weiss temperatures (S + 1)/S times as large as these classical ones.", "The remaining notes are on the crystal's structure and ground state.", "Nearly all the compounds of Po from which the hull is built are copies of like elements' compounds, so a missing competing phase is likelier than usual.", "A partly filled 5f shell has several states in r²SCAN, and a calculation can end in one that is up to 0.1 eV per atom above the lowest, with another gap and another ranking of the magnetic orders.", "The ground state's moments on uranium are the spins alone, without the orbital moments that spin–orbit coupling brings. The real moments on uranium, and their order, may be quite different, or they may vanish.", "Without spin–orbit coupling, the gap in r²SCAN+rVV10 of a compound of Pb, Bi or Po can be far wider than the real one, as it is in PbTe and Bi₂Te₃.", "r²SCAN+rVV10 can choose the wrong magnetic order, or give one to a crystal that really has none."], "caution": "Some of these results are doubtful; see the notes after them.", "values": {"neel_temperature_K": null}, "structure": {"cell": {"a": 8.314, "b": 14.358, "c": 9.048, "beta": 107.93}, "sites": [["Rb", "2a", 0, 0, 0], ["Rb", "2d", 0, 0.5, 0.5], ["Rb", "4g", 0, 0.3488, 0], ["U", "4h", 0, 0.1683, 0.5], ["Po", "4i", 0.1979, 0, 0.7054], ["Po", "8j", 0.2414, 0.1869, 0.2871]], "relaxed_in": "r²SCAN+rVV10", "starting_structure": "a guess, made by putting other elements into another crystal's structure, with its cell estimated from like compounds, by learned potentials and a fit to DFT's volumes"}, "ground_state": {"method": "r²SCAN+rVV10", "program": "dft", "energy_above_hull_meV_per_atom": 0, "magnetic_order": "antiferromagnetic"}, "notes_on_the_results": {"notes": ["Because of the f moments of U, none of the figures below is given as a value.", "In this calculation it is an insulator, with a gap of 0.38 eV. That is judged on a k-mesh, between whose points so narrow a gap may close. Its spins are U 2.06 μB, with what they induce around them. Spin–orbit coupling is left out, and the functional describes the f moments of U badly, so what follows may be far from the truth.", "The chief couplings in meV, each with the first atom's number of such neighbours and how their spins lie: U–U +41.3 (1 at 4.77 Å, parallel), +10.3 (1 at 4.77 Å, opposed), +42.6 (1 at 4.83 Å, parallel), −2.6 (2 at 8.30 Å, opposed), −1.0 (2 at 8.30 Å, parallel), −2.8 (2 at 8.31 Å, opposed), −0.07 (2 at 11.30 Å, half opposed), −0.02 (6 at 11.30 Å, 67% opposed).", "All of one atom's couplings add up to: U +82.5 meV. In such a sum each counts as positive where it favours this order. The model fades them out between 7 and 14 Å, and each sum is of the faded ones, though the chief couplings are given whole. Pairs that the crystal's symmetry relates have different couplings in this order, which no Heisenberg model on a rigid lattice would give. The couplings are therefore averaged, and then add up to: U +48.4 meV. In the model, parallel spins lie 16 meV per spin below this order, with the structure held.", "Cooled in UppASD, the model ends in another collinear order, 17 meV per spin below this order. That gain is 40.7% of the cooled state's energy. In that state the U–U pairs at 4.77 Å that are opposed in this order have a mean cosine of +1.00, and the U–U pairs at 8.31 Å that are opposed in this order have a mean cosine of +1.00. That is for the averaged couplings. With those that were calculated, a small turn lowers this order's energy.", "In a classical Monte Carlo (UppASD) the cooled state orders at 98 K, against 316 K in mean field. That state isn't the collinear order that was calculated. Couplings from small turns may not hold so far from the calculated order, so they suggest only that turning some spins would lower it. In one direction its order has next to no stiffness, since its layers or chains are hardly coupled or since couplings cancel, and a lone layer or chain of such spins never quite orders. So the Monte Carlo's figure is only an estimate: the temperature at which the order spreads across the finite sample that was simulated, or across one of its layers. Whether and where the real crystal orders would depend on its anisotropy and on quantum fluctuations, which are left out. The Curie–Weiss temperature is +314 K for these classical spins.", "The remaining notes are on the crystal's structure and ground state.", "The ground state's band edges weren't searched for again with spin–orbit coupling, so its gap with that may be too wide."]}, "run_times": {"this_property": ["r²SCAN single point (24 atoms, 18 k-points, spin-polarised, light settings): 63 s on 16 vCPUs (Intel Xeon).", "r²SCAN single point with exchange couplings (24 atoms, 32 k-points, spin-polarised): 19 min on 32 vCPUs (Intel Xeon).", "UppASD, classical Heisenberg Monte Carlo temperature scan with the model's ground state (4 spins and 88 couplings per cell, supercells of some thousands of spins): 31 s on 16 vCPUs (Intel Xeon).", "Together these used 11 vCPU-hours."]}}